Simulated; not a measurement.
{"formula": "Zr4Ag5", "space_group": "I4/mmm", "property": "Bader charges", "method": {"name": "r²SCAN, with Bader's analysis of the density", "program": "our DFT code", "known_error": "In our tests on over 100 crystals, our DFT code's and VASP's mean charges of an element differed by 0.01 e in the median, and by about 0.3 e at most, in perchlorates, where our DFT code's match a calculation with all the electrons."}, "notes": ["Sites are numbered by element in the order of the structure's list, and are given only where an element's atoms differ by 0.05 e or more.", "A Bader charge is not an oxidation state: in a salt it's usually smaller, and in an alloy it also counts how the atoms share the space.", "Our own script averages the atoms' charges, and gives any maximum of the density on a bond between two like atoms of a non-metal or metalloid to those atoms.", "Electrons between the atoms, as in an electride, count as an atom's unless the density has a maximum there."], "structure": {"cell": {"a": 8.905, "c": 4.532}, "sites": [["Zr", "8i", 0.3276, 0, 0], ["Ag", "2a", 0, 0, 0], ["Ag", "8h", 0.333, 0.333, 0]], "relaxed_in": "r²SCAN", "starting_structure": "a calculated one from the Alexandria database"}, "values": {"mean_charges_e": {"Zr": 0.99, "Ag": -0.74}, "charges_of_unlike_sites_e": {"Ag1": -0.59, "Ag2": -0.78}, "mean_basin_volumes_Å3": {"Zr": 17.6, "Ag": 21.6}, "electrons_outside_the_atoms_per_formula_unit": 0.24}, "ground_state": {"method": "r²SCAN", "program": "our DFT code", "energy_above_hull_meV_per_atom": 120, "magnetic_order": "none"}, "notes_on_the_results": {"notes": ["The density has maxima away from the nuclei, whose 0.24 electrons per formula unit belong to no atom."]}, "run_times": {"this_property": ["Our DFT code, r²SCAN single point with Bader charges (9 atoms, 648 k-points): 45 s on 4 vCPUs (Intel Xeon)."]}}